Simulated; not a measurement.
{"fragment": "CH3C(CH2)N", "formula": "C3H5N", "face": "θ-CuAl₂(101)", "about": "Part of a network of reactions for the thermal atomic layer deposition of CuAl2 on itself. The slab was cut from the crystal at rev-vdW-DF2's lattice (a = 6.044, c = 4.870 Å), and is 6.3 Å thick, with its lowest 42% of atoms held and Al and Cu outermost. In rev-vdW-DF2 its surface energy is 20% above that of the lowest face that was tried, (001), at chemical potentials midway between those of the film's equilibria with its two neighbouring solids. In rev-vdW-DF2's tests of this slab with Cl, CO and an adatom, a finer k-mesh than the energies' moved an energy of adsorption by up to 0.03 eV (2.5%), a wider cell (where the site was the same) by 0.01 eV (1.1%), and more held layers by 0.11 eV (10.4%), where the percentages are of those energies' mean size. By rev-vdW-DF2's static energies this ending would take up more Al even at the film's Al-poor limit, so a lone fragment here binds to a face that would probably be partly covered. The film is taken to be this form of the crystal, though it may grow in another, or be amorphous.", "method": "Plane-wave PAW DFT. rev-vdW-DF2 made the structures and vibrations, from starts that learned potentials proposed, and r²SCAN+rVV10, optB88-vdW and RPBE are single points on those structures. optB88-vdW is close kin to rev-vdW-DF2, so their agreement shows little, and RPBE has no dispersion, so it binds large fragments too weakly. A star marks what is adsorbed. Each fragment is alone in its cell on a clean face, where a film that grows is crowded and rough. Energies are electronic, with no zero-point energy unless they say so. The slab is Al48Cu24, with its lowest 30 atoms held, in a cell of 1.41 nm² by 22.5 Å, with a dipole correction. Its k-mesh is 2×2 shifted for structures and 3×3 shifted for energies, which are extrapolated from a Gaussian smearing of 0.2 eV. Each energy had a search for lower electronic states. rev-vdW-DF2's also tested for a magnet, and the other methods have spin only where it found one. Free molecules and solids were relaxed in rev-vdW-DF2 too, in cells and meshes of their own, and each method has one cutoff for them and the slab. Atoms count as bonded within 1.22 times the sum of their covalent radii plus 0.1 Å, and hollows of different stacking aren't told apart. Wavenumbers are with the slab held still, so by the reduced mass the stretch of a bond to one of its atoms is too low, by up to about half where that atom is much the lighter.", "search": "The learned potential PET-MAD relaxed 112 starts, which were made by docking it at random sites. It then tried 64 changes to the lowest. Another learned potential relaxed 144 more starts. DFT relaxed 5 of the proposed structures.", "known_errors": ["Against 9 binding energies of H, O and small molecules on Ru, Rh and Ir, derived from measurements, the mean absolute error was 0.33 eV (29% of the mean size) in rev-vdW-DF2, 0.49 (43%) in r²SCAN+rVV10, 0.33 (29%) in optB88-vdW and 0.29 (25%) in RPBE. In rev-vdW-DF2, all of them were too strong. RPBE's error is mostly that of NH₃ and two alkanes, which it binds too weakly or not at all. In rev-vdW-DF2, 7 differences between them of over 0.2 eV (0.61 on average) were 25% off, and 100% had the right sign. So rev-vdW-DF2 missed our pass mark (0.2 eV and 25%, with differences under 50% off and 85% right in sign). Trends between faces are barely tested. No measured case had a halogen, a precursor or a large ligand, or was on Mo or a compound.", "A random 75 early fragments were searched again, about three times as hard and from another seed. In rev-vdW-DF2 that found a state over 0.1 eV lower (3% of a mean formation energy) in 6 of them, by at most 0.8 eV. The larger ones among them had had about 50 to 65 starts on PET-MAD, where later ones have 112."], "first_starts_that_became_something_else_on_PET-MAD": {"cyclo[C(CH3)CH2N]*": 3}, "formation_energy_eV": {"reaction": "3 CH4(g) + NH3(g) → CH3C(CH2)N* + 5 H2(g)", "rev-vdW-DF2": 2.43, "r²SCAN+rVV10": 2.7, "optB88-vdW": 2.31, "RPBE": 3.73, "range": "1.42 eV, 51% of their mean size (0.39 eV without RPBE)", "signs": "agree"}, "in_rev-vdW-DF2": {"bonded": "C to 1 Al; N to 2 Al and 1 Cu", "bonds_to_the_slab_Å": {"C1–Al(s)": [2.1], "N9–Al(s)": [1.97, 2.02], "N9–Cu(s)": [2.13]}, "own_bonds_Å": {"C1–H2": 1.11, "C1–H3": 1.1, "C1–C4": 1.47, "C4–C5": 1.5, "C5–H6": 1.1, "C5–H7": 1.1, "C5–H8": 1.1, "C4–N9": 1.35}, "bader_charge_e": -1.65, "bader_charges_e": {"C1": -0.57, "H2": 0.03, "H3": 0.03, "C4": 0.47, "C5": 0.01, "H6": 0.03, "H7": 0.0, "H8": 0.03, "N9": -1.68}, "work_function_eV": {"clean": 4.6, "with_it": 4.12}, "d_band_centre_of_the_bonded_atoms_when_clean_eV": -3.3, "largest_move_of_a_slab_atom_Å": 0.41, "poses_and_their_eV_above_it_on_the_structures_mesh": [["C to 1 Al; C to 1 Cu; N to 2 Al and 1 Cu", -0.03], ["C to 1 Al; N to 2 Al and 1 Cu", 0.0], ["N to 2 Al and 1 Cu", 0.0], ["C to 1 Al; N to 2 Al", 0.14], ["C to 1 Al; N to 1 Al and 1 Cu", 0.22]], "structure_Å": "C1 0.00 0.00 1.69; H2 0.76 0.80 1.57; H3 -0.61 0.18 2.59; C4 0.57 -1.35 1.63; C5 0.08 -2.36 2.63; H6 0.55 -2.13 3.61; H7 0.36 -3.39 2.35; H8 -1.01 -2.31 2.77; N9 1.53 -1.66 0.74; Al(s) -1.15 0.41 -0.02; Al(s) 2.16 -0.37 -0.60; Cu(s) -0.12 -2.08 -0.55; Al(s) 1.91 -3.50 0.00"}, "run_times": ["a search for a fragment's poses with the learned potential PET-MAD (81 atoms): 500 s on 16 vCPUs (Intel Xeon).", "relaxations with a learned potential, and not DFT (81 atoms): 21 s on one shared H100.", "rev-vdW-DF2 relaxation of a slab, 6 runs (72 to 81 atoms): 53 to 524 s each on 16 vCPUs (AMD EPYC, Intel Xeon).", "rev-vdW-DF2 single point on a slab, with a search for lower electronic states, 4 runs (72 to 81 atoms): 18 to 298 s each on 16 vCPUs (AMD EPYC, Intel Xeon).", "r²SCAN+rVV10 single point on a slab, with a search for lower electronic states, 2 runs (72 to 81 atoms): 152 to 259 s each on 16 vCPUs (Intel Xeon).", "optB88-vdW single point on a slab, with a search for lower electronic states, 2 runs (72 to 81 atoms): 28 to 113 s each on 16 vCPUs (AMD EPYC, Intel Xeon).", "RPBE single point on a slab, with a search for lower electronic states, 2 runs (72 to 81 atoms): 21 to 45 s each on 16 vCPUs (AMD EPYC, Intel Xeon).", "rev-vdW-DF2 force constants of an adsorbate by finite differences in the DFT code, 2 runs (81 atoms): 250 to 390 s each on 16 vCPUs (AMD EPYC)."]}